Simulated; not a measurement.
{"formula": "Cs2Rb3KBr6", "space_group": "C2/m", "property": "effective masses", "method": {"name": "r²SCAN+rVV10 without spin–orbit coupling or phonons, as the bare bands' conductivity masses, averaged over each edge's carriers at 300 K", "program": "The DFT code and BoltzTraP2 26.3.1", "known_error": "We have no test on bands as narrow as its holes', whose masses depend strongly on the functional, and whose real carriers often hop as small polarons, while in our tests the electrons' masses of 12 semiconductors were 8% off HSE06's."}, "notes": ["A carrier's mass is the harmonic mean over directions.", "The distance to the next band is the least at one k-point, among the states within 0.1 eV of the edge.", "The remaining notes are on the crystal's structure and ground state.", "The gap of a halide in r²SCAN+rVV10 is typically 25 to 35% too narrow, by our tests."], "structure": {"cell": {"a": 21.357, "b": 4.888, "c": 9.842, "beta": 103.31}, "sites": [["Cs", "4i", 0.3346, 0, 0.1666], ["Rb", "2a", 0, 0, 0], ["Rb", "4i", 0.3318, 0, 0.6619], ["K", "2c", 0, 0, 0.5], ["Br", "4i", 0.163, 0, 0.0956], ["Br", "4i", 0.1626, 0, 0.5723], ["Br", "4i", 0.4956, 0, 0.7384]], "relaxed_in": "r²SCAN+rVV10", "starting_structure": "a calculated one from the Alexandria database"}, "values": {"electron_mass_mₑ": 0.39, "electron_density_of_states_mass_mₑ": 0.38, "effective_density_of_conduction_states_at_300_K_per_cm3": 5.9e+18, "conduction_bottom_at": "Γ", "distance_to_the_next_conduction_band_eV": 0.8, "hole_mass_mₑ": 4.1, "hole_masses_by_direction_mₑ": {"along a": 3.2, "along b": 4.6, "normal to the ab plane": 5.2}, "hole_density_of_states_mass_mₑ": 7.9, "effective_density_of_valence_states_at_300_K_per_cm3": 5.5e+20, "valence_top_at": "Γ", "distance_to_the_next_valence_band_eV": 0.0}, "ground_state": {"method": "r²SCAN+rVV10", "program": "dft", "energy_above_hull_meV_per_atom": 26, "magnetic_order": "none"}, "run_times": {"this_property": ["r²SCAN+rVV10 single point with band energies, 5 runs (12 atoms, 25 k-points): from 6 s (bands at 36 k-points) to 27 s (bands at 320 k-points) on 16 vCPUs (Intel Xeon), summing to 74 s.", "r²SCAN+rVV10 single point with band energies (12 atoms, 25 k-points, bands at 5 k-points): 17 s on 4 vCPUs (Intel Xeon).", "BoltzTraP2, band interpolation and Boltzmann transport (12 atoms, 16 bands, 470 irreducible k-points): 17 s on 4 vCPUs (AMD EPYC).", "Together these used 22 vCPU-minutes."]}}